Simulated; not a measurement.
{"formula": "Sr2CaBr6", "space_group": "P4_2/mnm", "property": "relaxed structure and formation energy", "method": {"name": "r²SCAN+rVV10", "program": "dft"}, "notes": ["A learned potential took the relaxation's first steps, and DFT finished it. No distortion of lower symmetry was looked for, except any that an order of spins or orbitals brings, so the crystal may be unstable against one.", "The hull is built from a list of measured and predicted phases of these elements, in the same method. Most of those were relaxed by a learned potential and then loosely by DFT, which in a few left the potential's cell as it was.", "A label such as Br1 counts that element's sites, in the structure's order.", "The formation energy is relative to fcc Sr (ferromagnetic in r²SCAN+rVV10, unlike the real metal; the moments lower that metal by about 8 meV per Sr atom), fcc Ca and solid Br₂.", "Our list of phases has no other structure of this formula, so none was compared.", "The gap of a halide in r²SCAN+rVV10 is typically 25 to 35% too narrow, by our tests."], "values": {"formation_energy_eV_per_atom": -2.336, "energy_above_hull_meV_per_atom": 46, "cohesive_energy_eV_per_atom": 4.0, "band_gap_eV": 5.08, "gap_is_direct": true, "least_direct_gap_eV": 5.08, "density_g_per_cm3": 3.5, "volume_Å3_per_atom": 36.59, "magnetic_order": "none", "dimensions_of_bonding": 3, "is_polar": false, "nearest_neighbours_Å": {"Ca–Br": 2.89, "Sr–Br": 3.02}, "neighbours": {"Sr": "6 Br (2 at 3.02 and 4 at 3.04 Å) [SrBr₆ octahedron, angles 78 to 99°]", "Ca": "6 Br (4 at 2.89 and 2 at 2.90 Å) [CaBr₆ octahedron, angles 83 to 97°]", "Br1": "1 Ca at 2.90 Å and 2 Sr at 3.04 Å", "Br2": "1 Ca at 2.89 Å and 2 Sr at 3.02 and 3.04 Å"}, "lowest_mixture_of_other_formulas": [{"formula": "SrBr2", "space_group": "P4/n", "share_of_atoms": 0.667, "formation_energy_eV_per_atom": -2.424, "structure_is_from": "the Materials Project"}, {"formula": "CaBr2", "space_group": "R-3m", "share_of_atoms": 0.333, "formation_energy_eV_per_atom": -2.298, "structure_is_from": "Alexandria"}], "energy_above_that_mixture_meV_per_atom": 46}, "structure": {"cell": {"a": 6.959, "c": 13.6}, "sites": [["Sr", "4e", 0, 0, 0.3334], ["Ca", "2a", 0, 0, 0], ["Br", "4f", 0.2943, 0.2943, 0], ["Br", "8j", 0.3064, 0.3064, 0.3404]], "relaxed_in": "r²SCAN+rVV10", "before_relaxation": {"source": "a calculated one from the Alexandria database", "space_group": "P4_2/mnm", "cell": {"a": 7.072, "c": 13.783}, "sites": [["Sr", "4e", 0, 0, 0.3336], ["Ca", "2a", 0, 0, 0], ["Br", "4f", 0.2953, 0.2953, 0], ["Br", "8j", 0.3074, 0.3074, 0.3402]]}}, "notes_on_the_results": {"notes": ["Through its 6 Br, Sr shares edges with 1 Sr and 1 Ca, and corners with 4 Sr (Sr–Br–Sr 127°) and 4 Ca. Through its 6 Br, Ca shares edges with 2 Sr, and corners with 8 Sr.", "The CaBr₂ in the mixture lies 7 meV per atom below a measured form, which is in space group Pnnm (COD 4031227).", "The relaxed crystal is itself among the listed phases, one from Alexandria.", "No moments survive from a start with parallel spins.", "The band gap is direct, at Γ."], "on_the_method": {"known_error": "On compounds with a large volume per atom in our tests, it missed measured formation enthalpies by 0.06 eV per atom and volumes by 1.7% on average. Its competing phases and elements may have used any of our builds. Put on one zero, their energies agreed within 0.13 meV per atom in nine of ten, but about one magnetic run in fifty ended in another state."}}, "run_times": {"relaxation_and_ground_state": ["The learned potential PET-MAD, first guess at the structure, which DFT may not use (18 atoms): 11 s on 4 vCPUs (Intel Xeon).", "r²SCAN+rVV10 single point (18 atoms, 16 k-points, spin-polarised): 30 s on 4 vCPUs (Intel Xeon).", "r²SCAN+rVV10 relaxation, 2 runs (18 atoms): 9 s (64 k-points, 2 steps) and 15 s (16 k-points, 5 steps) on 16 vCPUs (Intel Xeon).", "r²SCAN+rVV10 single point with band energies (18 atoms, 16 k-points, bands at 22 k-points): 22 s on 16 vCPUs (Intel Xeon).", "r²SCAN+rVV10 single point with band energies (18 atoms, 16 k-points, bands at 3 k-points): 25 s on 4 vCPUs (Intel Xeon).", "Together these used 17 vCPU-minutes."]}}